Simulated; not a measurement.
{"formula": "Ag4TeF10", "space_group": "I4/m", "property": "magnetic moments under pressure", "method": {"name": "r²SCAN, from cells of slightly less and more volume with the shape and atoms relaxed, at 0 K", "program": "dft", "known_error": "In our tests of r²SCAN on three strongly magnetic metals, the net moment's fall with pressure was within 12% of the measured one in two of them, but three times too small in YFe₂, and in 29 crystals whose d ln m/d ln V was 1 or more, another meta-GGA found no magnetic order in half, and typically differed by a factor of two in the rest."}, "notes": ["The values leave out spin–orbit coupling.", "The remaining notes are on the crystal's structure and ground state.", "Without a U, r²SCAN can turn an insulating oxide or halide with moments into a metal.", "r²SCAN can give a metal moments that are too large, or that the real one lacks, and can choose the wrong order."], "caution": "The crystal's structure or ground state is in some doubt; see the notes after the results.", "structure": {"cell": {"a": 8.69, "c": 5.447}, "sites": [["Ag", "8h", 0.1949, 0.411, 0], ["Te", "2a", 0, 0, 0], ["F", "4d", 0, 0.5, 0.25], ["F", "16i", 0.1163, 0.1689, 0.2338]], "relaxed_in": "r²SCAN", "starting_structure": "a calculated one from the Alexandria database"}, "values": {"log_moment_slope_with_log_volume": 0.11, "hydrostatic_bulk_modulus_GPa": 82.8}, "ground_state": {"method": "r²SCAN", "program": "dft", "energy_above_hull_meV_per_atom": 107, "magnetic_order": "ferromagnetic", "kind_of_order_is_decided_in_this_method": false}, "notes_on_the_results": {"notes": ["With 2% less and more volume (steps of 0.02 in ln V), and the shape and atoms relaxed, in the same magnetic order, the pressure changes by +1.76 and −1.55 GPa, which is a bulk modulus of 82.8 GPa. Each 1% of volume changes a by 0.35% and c by 0.30%.", "The integral of the spin density's size, which is 0.14 μB per atom, changes by −0.21% when squeezed and by +0.21% when stretched, so d ln m/d ln V is 0.11. The net moment doesn't change.", "The remaining notes are on the crystal's structure and ground state.", "The magnetic order is undecided, since the lowest states are too close to rank with confidence.", "The ground state's Fermi level lies about 0.2 eV below a gap of about 3.3 eV, with 2 holes between them for every 15 atoms."]}, "run_times": {"this_property": ["r²SCAN relaxation in a fixed cell, 5 runs (15 atoms, 500 k-points, spin-polarised): from 19 s (1 step) to 54 s (4 steps) on 16 vCPUs (AMD EPYC), summing to 2.8 min."]}}